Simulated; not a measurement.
{"formula": "Rb4BaPu3O12", "space_group": "R-3", "property": "orbital make-up of the electronic states", "method": {"name": "r²SCAN+U (U = 1 eV on Pu), with Löwdin's projections of the states", "program": "dft", "known_error": "We haven't tested it with a U on an f shell, and without a U another choice of orbitals often changes a share by 10 to 60% of itself, and typically moves a centre by 0.1 eV, or by 0.3 for an early metal's d and 0.7 for a metal's p."}, "notes": ["The DFT code projects the states on free atoms' orbitals, made orthogonal by Löwdin's method, and our own script averages over energy, so counts and shares are approximate.", "A shell's centre is the mean energy of the middle 80% of its filled states, over all its element's atoms, and its marks are the means around their 10% and 90% points. Its count includes its share of the bonds, so a formally empty shell has one too.", "What a shell has below the lowest energy that is counted, as in the 2s bands of N, O and F, is left out, so its count can be short.", "Energies are from the valence-band top, and states are counted down to −12 eV, or −17 for Rb 4p and Ba 5p. A shell may have gaps between its marks, so its centre is a mean and needn't be a level. Weight in a distant band can pull a mark far out, and the centre too.", "The U lowers the filled states of the shell that it acts on and raises the empty ones, so these figures depend on its size.", "In reality the 5f states of Pu are much changed by spin–orbit coupling and by correlation, which are left out, so their figures are only a rough guide.", "The shares of the highest filled and the lowest empty state are means over any states that are degenerate with them. Those within 0.3 eV can differ, since a flatter band nearby can outweigh that state.", "The rest of the states lies in shells that aren't named, such as most elements' outer s, or in no orbital, as between the atoms. Most metals' empty p shells aren't projected on, so their neighbours' counts and shares take in part of that weight.", "The empty d shell of Ba is projected on for the shares, and not for the counts.", "The d shells of Ba and Pu are wide enough to take in part of the neighbours' states, so their weight in the filled states can be too high.", "These states are calculated without spin–orbit coupling, which would split Ba 5p and Rb 4p.", "The remaining notes are on the crystal's structure and ground state.", "r²SCAN+U can choose the wrong magnetic order, or give one to a crystal that really has none."], "caution": "The crystal's structure or ground state is in some doubt; see the notes after the results.", "structure": {"cell": {"a": 12.497, "c": 7.646}, "sites": [["Rb", "3a", 0, 0, 0], ["Rb", "9e", 0.5, 0, 0], ["Ba", "3b", 0, 0, 0.5], ["Pu", "9d", 0.5, 0, 0.5], ["O", "18f", 0.0108, 0.2559, 0.995], ["O", "18f", 0.0906, 0.1902, 0.6935]], "relaxed_in": "r²SCAN+U (U = 1 eV on Pu)", "starting_structure": "a calculated one from the Alexandria database"}, "values": {"filled_shells": {"Rb 4p": {"electrons_per_atom": 5.9, "centre_eV": -9.81, "lower_mark_eV": -10.0, "upper_mark_eV": -9.7}, "Ba 5p": {"electrons_per_atom": 5.8, "centre_eV": -11.23, "lower_mark_eV": -12.7, "upper_mark_eV": -9.1}, "Pu 6d": {"electrons_per_atom": 1.7, "centre_eV": -3.56, "lower_mark_eV": -5.8, "upper_mark_eV": -2.0}, "Pu 5f": {"electrons_per_atom": 4.8, "centre_eV": -2.16, "lower_mark_eV": -3.4, "upper_mark_eV": -0.7}, "O 2p": {"electrons_per_atom": 4.6, "centre_eV": -2.63, "lower_mark_eV": -4.1, "upper_mark_eV": -0.9}}, "shares_within_0.3_eV_of_the_valence_band_top_percent": {"O 2p": 52, "Pu 5f": 43, "Pu 6d": 1, "the rest": 4}, "shares_within_0.3_eV_of_the_conduction_band_bottom_percent": {"Pu 5f": 80, "O 2p": 16, "Pu 6d": 1, "the rest": 3}, "shares_of_the_highest_filled_state_percent": {"O 2p": 58, "Pu 5f": 38, "the rest": 3}, "shares_of_the_lowest_empty_state_percent": {"Pu 5f": 83, "O 2p": 13, "the rest": 4}, "other_spins_edge_below_the_valence_band_top_eV": 0.66, "other_spins_edge_above_the_conduction_band_bottom_eV": 0.71, "top_and_bottom_have_opposite_spins": false}, "ground_state": {"method": "r²SCAN+U", "program": "dft", "energy_above_hull_meV_per_atom": 30, "magnetic_order": "ferromagnetic"}, "notes_on_the_results": {"notes": ["The highest energy at which Rb 4p holds most of the states is −9.62 eV, and the next band begins 4.65 eV above that. The highest energy at which Ba 5p holds most of the states is −10.82 eV, and the next band begins 0.75 eV above that.", "The remaining notes are on the crystal's structure and ground state.", "The crystal's relaxation began in space group Im-3m with 20 atoms in the primitive cell, and didn't keep that symmetry.", "The ground state's moments on plutonium are the spins alone, without the orbital moments that spin–orbit coupling brings. The real moments on plutonium, and their order, may be quite different, or they may vanish.", "The electrons with a U may settle in several states, and this is the lowest that a search found in this cell. An order of f orbitals can distort a crystal far more here than it really does."]}, "run_times": {"this_property": ["r²SCAN+U single point with density of states, 2 runs (20 atoms, 4×4×4 k-mesh, 9×9×9 k-mesh for the density of states, spin-polarised): 2.2 to 2.4 min each on 16 vCPUs (Intel Xeon).", "Of these, the runs added for the analysis of the shells (methods run: r²SCAN+U) used 35 vCPU-minutes.", "Of these, the runs added for the analysis of the band edges (methods run: r²SCAN+U) used 38 vCPU-minutes.", "A calculation may also rest on runs that weren't added for it."]}}